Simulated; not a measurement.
{"formula": "UPd2Ge2", "space_group": "I4/mmm", "property": "surface energy and work function", "of": {"face": "(0 0 1)", "terminations": ["U, with Ge at 1.22 Å beneath it as cut", "Ge, with 2 Pd at 1.39 Å beneath it as cut"]}, "method": {"name": "r²SCAN on a slab", "program": "dft", "known_error": "In our r²SCAN tests on four faces of Fe and Ni, work functions were 0.25 to 1.0 eV too low, and Fe's mean surface energy matched measurement; other magnets' are untested."}, "notes": ["The slab was started in the crystal's magnetic order, and no other was tried at the face.", "Its f electrons can settle in other orbitals than the crystal's, which isn't checked directly. In our tests that moved a metal's surface energy by about 0.1 J/m², and made an oxide's far too high.", "The surface stress is rough: in our test on one face of a metal, it went from 0.8 to 1.9 N/m with the mesh and the thickness.", "The moments are sizes, for each element's outermost atoms, however deep those lie. Each is within a sphere whose radius is about 0.4 of its atom's shortest bond, so a change in that bond at the face changes the value by that alone.", "The cut breaks 22.6 U–Ge (3.21 to 3.22 Å), 22.6 U–Pd (3.33 to 3.38 Å) and 5.6 Ge–Ge (2.44 Å) bonds per nm², for the two new faces together.", "The slab's two sides differ, so its energy and stress are their means, and any pair of numbers is in the order of the terminations.", "The slab is bare and stoichiometric. A learned potential (PET-OMat) chose its cut and starting positions, from which r²SCAN relaxed it, with its middle held. A reconstruction may have been missed, and no other thickness was tried.", "The values leave out spin–orbit coupling.", "The remaining notes are on the crystal's structure and ground state.", "A partly filled 5f shell has several states in r²SCAN, and a calculation can end in one that is up to 0.1 eV per atom above the lowest, with another gap and another ranking of the magnetic orders. In our tests, r²SCAN's volumes for metals with moments on uranium ran from 4% too small to 7% too large.", "DFT can miss strong correlation in the 5f bands of uranium, so the real states at the Fermi level may be quite different.", "r²SCAN can give a metal moments that are too large, or that the real one lacks, and can choose the wrong order."], "caution": "Some of these results are doubtful; see the notes after them.", "values": {"mean_surface_energy_J_per_m2": 1.38, "work_function_eV": [2.52, 4.4], "mean_tensile_surface_stress_averaged_over_directions_N_per_m": 0.0, "outer_atoms_move_out_from_slab_middle_A": [{"U": -0.41}, {"Ge": -0.13}], "moment_within_spheres_of_topmost_atoms_μB": [{"U": 2.62}, {"U": 2.6}], "their_moment_within_spheres_in_the_crystal_μB": [{"U": 2.56}, {"U": 2.56}]}, "structure": {"cell": {"a": 4.209, "c": 10.454}, "sites": [["U", "2a", 0, 0, 0], ["Pd", "4d", 0, 0.5, 0.25], ["Ge", "4e", 0, 0, 0.3831]], "relaxed_in": "r²SCAN", "starting_structure": "a calculated one from the Materials Project", "slab": {"atoms": 20, "thickness_A": 10.5, "surface_cell": {"a": 4.17, "b": 8.49, "gamma": 90.0}}}, "ground_state": {"method": "r²SCAN", "program": "dft", "energy_above_hull_meV_per_atom": 0, "magnetic_order": "antiferromagnetic"}, "notes_on_the_results": {"notes": ["The final run lies 0.07 J/m² below the end of the relaxation, so it may be in another state of its spins or orbitals, in which the atoms weren't relaxed.", "Another cut of this face gives 1.4 J/m².", "The remaining notes are on the crystal's structure and ground state.", "The ground state's moments on uranium are the spins alone, without the orbital moments that spin–orbit coupling brings. The real moments on uranium, and their order, may be quite different, and in many such metals they vanish.", "In its magnetic order, a distortion strains the crystal by up to 0.8% and shifts atoms by up to 0.02 Å, which is averaged out in the structure that is given."]}, "run_times": {"this_property": ["The learned potential PET-OMat, first guess at the structure, which DFT may not use (10 atoms): 10 s on 4 vCPUs (AMD EPYC).", "The learned potential PET-OMat, screening and relaxations of candidate slabs, 3 runs (at most 96 atoms): from 45 s (1 face) to 3.9 min (12 faces) on 16 vCPUs (AMD EPYC), summing to 5.6 min.", "r²SCAN relaxation in a fixed cell, with its SCF unconverged, 2 runs (20 atoms, spin-polarised, cell with vacuum): 16 min (81 k-points) and 23 min (45 k-points, 5 steps) on 16 vCPUs (AMD EPYC).", "r²SCAN relaxation in a fixed cell, with its SCF unconverged (40 atoms, 36 k-points, spin-polarised, cell with vacuum): 65 s on one H100 GPU.", "r²SCAN relaxation in a fixed cell (20 atoms, 45 k-points, spin-polarised, cell with vacuum, 6 steps): 10 min on one H100 GPU.", "r²SCAN relaxation in a fixed cell, 3 runs (spin-polarised, cell with vacuum): from 8.7 min (20 atoms, 45 k-points, 3 steps) to 2.2 h (40 atoms, 27 k-points, 8 steps) on 16 vCPUs (AMD EPYC), summing to 4.1 h.", "r²SCAN relaxation in a fixed cell (40 atoms, 36 k-points, spin-polarised, cell with vacuum, 6 steps): 1.8 h on 32 vCPUs (AMD EPYC).", "r²SCAN single point, 5 runs (spin-polarised): from 62 s (10 atoms, 1,183 k-points) to 8.2 min (40 atoms, 65 k-points, cell with vacuum) on one H100 GPU, summing to 23 min.", "r²SCAN single point, 2 runs (spin-polarised, cell with vacuum): 19 min (20 atoms, 91 k-points) and 2.1 h (40 atoms, 52 k-points) on 32 vCPUs.", "r²SCAN single point, 3 runs (spin-polarised): from 2.3 min (10 atoms, 1,183 k-points) to 11 min (20 atoms, 676 k-points) on 16 vCPUs (AMD EPYC), summing to 18 min.", "r²SCAN single point, with its SCF unconverged, 2 runs (40 atoms, spin-polarised, cell with vacuum): 19 min (65 k-points) and 3.1 h (52 k-points) on 16 vCPUs (AMD EPYC).", "Together these used 268 vCPU-hours and 35 min of an H100.", "These runs were for 5 cuts of its faces together."]}}